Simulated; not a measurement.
{"formula": "CsMnBr3", "space_group": "P6_3/mmc", "property": "the elastic constants, and the bulk, shear and Young's moduli", "method": {"name": "small strains, starting from the crystal as relaxed in RPBE", "program": "our DFT code", "run_in": "RPBE", "as_run": ["Our DFT code strained the relaxed crystal, in RPBE."], "by_quantity": ["bulk modulus: RPBE, Hill's mean"], "in_general": "The cell is strained slightly along each independent direction, its atoms are relaxed, and the elastic constants are read from the stresses, in the ground state's own method and magnetic order. The moduli are Hill's means for a dense polycrystal at 0 K. They say how a perfect crystal gives at first, and nothing of when it yields or breaks. Our DFT code, VASP or ABINIT gives the forces and stresses, and our own scripts fit the constants to them. Outside our DFT code they also relax the atoms, and they correct VASP's stress for its cutoff."}, "notes": ["Our DFT code strained the relaxed crystal, in RPBE."], "caution": "Some of these results are doubtful; see the notes after them.", "structure": {"cell": {"a": 8.208, "c": 6.721}, "sites": [["Cs", "2c", "1/3", "2/3", 0.25], ["Mn", "2a", 0, 0, 0], ["Br", "6h", 0.8479, 0.6958, 0.25]], "relaxed_in": "RPBE", "starting_structure": "a measured one from the Crystallography Open Database"}, "values": {"bulk_modulus_in_GPa": 8, "shear_modulus_in_GPa": 3, "Young's_modulus_in_GPa": 7}, "notes_on_the_results": {"notes": ["Elastic constants in GPa (atoms relaxed under strains of about 1%, x along a and y in the plane of a and b): C₁₁ = 13.3, C₁₂ = 5.1, C₁₃ = 2.9, C₃₃ = 28.3, C₄₄ = 0.7.", "A polycrystal, by Hill's mean: bulk modulus 8.3 GPa, shear modulus 2.7 GPa, Young's modulus 7.4 GPa, Poisson's ratio 0.35. The crystal is so anisotropic that the mean is only a rough guide, since Reuss's and Voigt's bounds put the shear modulus between 1.4 and 4.0 GPa."]}, "run_times": {"this_calculation": ["Our DFT code, RPBE relaxation in a fixed cell for the elastic constants, 5 runs (10 atoms, 80 k-points, spin-polarised): from 13 s (1 step) to 47 s (6 steps) on 16 vCPUs, summing to 1.9 min."]}}